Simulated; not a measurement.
{"formula": "Na2MgRh2O6", "space_group": "C2/m", "property": "relaxed structure and formation energy", "method": {"name": "r²SCAN", "program": "dft", "known_error": "On oxides and halides in our tests, it missed measured formation enthalpies by 0.07 eV per atom and volumes by 1% on average. Its competing phases and elements may have used any of our builds. Put on one zero, their energies agreed within 0.13 meV per atom in nine of ten, but about one magnetic run in fifty ended in another state."}, "notes": ["A learned potential took the relaxation's first steps, and DFT finished it. No distortion of lower symmetry was looked for, except any that an order of spins or orbitals brings, so the crystal may be unstable against one.", "The hull is built from a list of measured and predicted phases of these elements, in the same method. Most of those were relaxed by a learned potential and then loosely by DFT, which in a few left the potential's cell as it was.", "In our tests the cohesive energies of 22 transition metals missed by 0.4 eV per atom on average, and a compound carries its elements' errors in proportion.", "A label such as O1 counts that element's sites, in the structure's order.", "The formation energy is relative to bcc Na, hcp Mg, fcc Rh and O₂ molecules.", "Our list of phases has no other structure of this formula, so none was compared.", "Without a U, r²SCAN can turn an insulating oxide or halide with moments into a metal.", "The calculation leaves out spin–orbit coupling, which is strong on Rh, and can change or remove the moments, and with them the order and any gap.", "r²SCAN can give a metal moments that are too large, or that the real one lacks, and can choose the wrong order."], "caution": "Some of these results are doubtful; see the notes after them.", "structure": {"cell": {"a": 5.241, "b": 8.89, "c": 5.668, "beta": 106.89}, "sites": [["Na", "4g", 0, 0.1694, 0], ["Mg", "2c", 0, 0, 0.5], ["Rh", "4h", 0, 0.3403, 0.5], ["O", "4i", 0.2672, 0, 0.2936], ["O", "8j", 0.2276, 0.1749, 0.6903]], "relaxed_in": "r²SCAN", "before_relaxation": {"source": "a calculated one from the Alexandria database", "space_group": "C2/m", "cell": {"a": 5.309, "b": 9.082, "c": 5.771, "beta": 107.16}, "sites": [["Na", "4g", 0, 0.1687, 0], ["Mg", "2c", 0, 0, 0.5], ["Rh", "4h", 0, 0.339, 0.5], ["O", "4i", 0.2673, 0, 0.2969], ["O", "8j", 0.2297, 0.1752, 0.6904]]}}, "values": {"formation_energy_eV_per_atom": -1.553, "energy_above_hull_meV_per_atom": 16, "cohesive_energy_eV_per_atom": 4.44, "band_gap_eV": 0.0, "states_at_fermi_level_per_eV_per_atom": 0.18, "unenhanced_sommerfeld_coefficient_mJ_per_K2_per_mol_of_atoms": 0.42, "density_g_per_cm3": 4.89, "volume_Å3_per_atom": 11.49, "magnetic_order": "antiferromagnetic", "kind_of_order_is_decided_in_this_method": false, "net_moment_μB_per_formula_unit": 0.0, "dimensions_of_bonding": 3, "is_polar": false, "nearest_neighbours_Å": {"Rh–O": 2.0, "Mg–O": 2.06, "Na–O": 2.36}, "neighbours": {"Na": "6 O (2 at 2.36, 2 at 2.38 and 2 at 2.39 Å) [NaO₆ octahedron, angles 75 to 108°]", "Mg": "6 O (4 at 2.06 and 2 at 2.07 Å) [MgO₆ octahedron, angles 82 to 98°]", "Rh": "6 O (2 at 2.00, 2 at 2.01 and 2 at 2.03 Å) [RhO₆ octahedron, angles 81 to 98°]", "O1": "2 Rh at 2.01 Å, 1 Mg at 2.07 Å and 2 Na at 2.38 Å", "O2": "2 Rh at 2.00 and 2.03 Å, 1 Mg at 2.06 Å and 2 Na at 2.36 and 2.39 Å"}, "shortest_distances_of_other_pairs_Å": {"Rh–Rh": 2.84, "Mg–Rh": 2.98, "Na–Na": 2.99, "Na–Mg": 3.21, "Na–Rh": 3.22}, "lowest_mixture_of_other_formulas": [{"formula": "Na2RhO3", "space_group": "C2/m", "share_of_atoms": 0.545, "formation_energy_eV_per_atom": -1.408, "structure_is_by_analogy": true}, {"formula": "RhO2", "space_group": "P4_2/mnm", "share_of_atoms": 0.273, "formation_energy_eV_per_atom": -0.956, "structure_is_from": "the Materials Project"}, {"formula": "MgO", "space_group": "Fm-3m", "share_of_atoms": 0.182, "formation_energy_eV_per_atom": -2.973, "structure_is_from": "the Materials Project"}], "energy_above_that_mixture_meV_per_atom": 16}, "notes_on_the_results": {"notes": ["The states at the Fermi level are averaged over about 0.1 eV. Its bands overlap so little that this average may be what gives it most of them, so they and the Sommerfeld coefficient are only rough.", "Through its 6 O, Na shares edges with 3 Na, 2 Mg and 4 Rh, and corners with 2 Mg and 4 Rh. Through its 6 O, Mg shares edges with 4 Na and 6 Rh, and corners with 4 Na. Through its 6 O, Rh shares edges with 4 Na, 3 Mg and 3 Rh, and corners with 4 Na.", "The magnetic order is undecided, since the lowest states are too close to rank with confidence.", "Any gap is under 0.05 eV, as the valence and conduction bands touch or nearly do. They are at most 0.01 eV apart."]}, "run_times": {"relaxation_and_ground_state": ["The learned potential PET-MAD, first guess at the structure, which DFT may not use (11 atoms): 13 s on 4 vCPUs (Intel Xeon).", "r²SCAN single point, 2 runs (11 atoms): 6 s (245 k-points, light settings) and 7 s (80 k-points, spin-polarised) on 4 vCPUs (AMD EPYC).", "r²SCAN single point, 19 runs (spin-polarised): from 4 s (11 atoms, 288 k-points, light settings) to 33 s (22 atoms, 400 k-points) on 16 vCPUs, summing to 4.4 min.", "r²SCAN relaxation (11 atoms, 288 k-points, spin-polarised, 13 steps): 52 s on 16 vCPUs (Intel Xeon).", "r²SCAN single point with band energies, 3 runs (22 atoms, 400 k-points, spin-polarised): from 43 s (bands at 27 k-points) to 79 s (bands at 289 k-points) on 16 vCPUs (Intel Xeon), summing to 3.1 min.", "Together these used 2.3 vCPU-hours."]}}